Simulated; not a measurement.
{"formula": "C6H7BrO4", "space_group": "P2_1", "property": "relaxed structure and formation energy", "method": {"name": "r²SCAN+rVV10", "program": "dft", "known_error": "On molecular and organic crystals with hydrogen in our tests, none with a Hubbard U, it put 14 formation energies 0.1 eV per atom below their measured enthalpies, and made volumes 5% too small, on average. Its competing phases and elements may have used any of our builds. Put on one zero, their energies agreed within 0.13 meV per atom in nine of ten, but about one magnetic run in fifty ended in another state."}, "notes": ["The hull is built from a list of measured and predicted phases of these elements, in the same method. Most of those were relaxed by a learned potential and then loosely by DFT, which in a few left the potential's cell as it was.", "The formation energy leaves out zero-point energy, which matters with so much hydrogen.", "The cohesive energy is relative to free atoms, and not to free molecules.", "An organic compound can lie far above the hull and still keep, since its bonds change only over high barriers.", "The groups are judged by their atoms' distances, and leave out bonds to metals.", "A label such as C1 counts that element's sites, in the structure's order.", "The formation energy is relative to graphite, H₂ molecules, O₂ molecules and solid Br₂.", "In a crystal of molecules, the gap in r²SCAN+rVV10 was typically 35 to 45% narrower than by G₀W₀ in our tests."], "structure": {"cell": {"a": 8.215, "b": 5.181, "c": 8.764, "beta": 101.58}, "sites": [["C", "2a", 0.0196, 0, 0.3117], ["C", "2a", 0.0293, 0.7758, 0.7272], ["C", "2a", 0.153, 0.2817, 0.0909], ["C", "2a", 0.2099, 0.824, 0.7281], ["C", "2a", 0.2577, 0.0922, 0.2032], ["C", "2a", 0.3812, 0.9436, 0.1332], ["H", "2a", 0.048, 0.3981, 0.3603], ["H", "2a", 0.2296, 0.8035, 0.6095], ["H", "2a", 0.2425, 1.0199, 0.7677], ["H", "2a", 0.2877, 0.6839, 0.8012], ["H", "2a", 0.3126, 0.8051, 0.0507], ["H", "2a", 0.4499, 0.0737, 0.0721], ["H", "2a", 0.4662, 0.8397, 0.2238], ["O", "2a", 0.007, 0.348, 0.1222], ["O", "2a", 0.0522, 0.3542, 0.6188], ["O", "2a", 0.1611, 0.9163, 0.2677], ["O", "2a", 0.1978, 0.3634, 0.9771], ["Br", "2a", 0.3841, 0.3224, 0.3736]], "relaxed_in": "r²SCAN+rVV10", "before_relaxation": {"source": "a measured one from the Crystallography Open Database", "space_group": "P2_1", "cell": {"a": 8.349, "b": 5.288, "c": 9.007, "beta": 101.9}, "sites": [["C", "2a", 0.0236, 0, 0.3124], ["C", "2a", 0.0247, 0.7705, 0.725], ["C", "2a", 0.1553, 0.2734, 0.0993], ["C", "2a", 0.2052, 0.8119, 0.732], ["C", "2a", 0.2586, 0.0907, 0.2099], ["C", "2a", 0.3792, 0.9411, 0.1407], ["H", "2a", 0.0396, 0.3832, 0.3547], ["H", "2a", 0.2285, 0.7911, 0.6304], ["H", "2a", 0.2355, 0.9833, 0.7689], ["H", "2a", 0.2687, 0.6883, 0.8012], ["H", "2a", 0.3195, 0.8264, 0.0632], ["H", "2a", 0.4458, 0.0574, 0.0941], ["H", "2a", 0.4505, 0.8426, 0.22], ["O", "2a", 0.01, 0.3395, 0.1275], ["O", "2a", 0.0484, 0.3544, 0.6215], ["O", "2a", 0.1629, 0.9162, 0.2725], ["O", "2a", 0.199, 0.3519, 0.9891], ["Br", "2a", 0.3832, 0.3089, 0.3746]]}}, "values": {"formation_energy_eV_per_atom": -0.476, "energy_above_hull_meV_per_atom": 237, "cohesive_energy_eV_per_atom": 4.67, "band_gap_eV": 4.2, "gap_is_direct": false, "least_direct_gap_eV": 4.31, "density_g_per_cm3": 2.03, "volume_Å3_per_atom": 10.15, "magnetic_order": "none", "covalent_groups_of_non_metals_per_formula_unit": {"C6H7BrO4": 1}, "dimensions_of_bonding": 0, "is_polar": true, "nearest_neighbours_Å": {"C–H": 1.09, "C–O": 1.2, "C–Br": 2.03}, "neighbours": {"C1": "2 O at 1.20 and 1.37 Å (118° apart) and 1 C at 1.50 Å", "C2": "1 H at 1.09 Å, 1 O at 1.46 Å and 2 C at 1.50 Å", "C3": "2 O at 1.21 and 1.33 Å (121° apart) and 1 C at 1.53 Å", "C4 and C6": "3 H at 1.09 Å and 1 C at 1.50 Å", "C5": "1 O at 1.40 Å, 2 C at 1.50 and 1.53 Å and 1 Br at 2.03 Å", "H1, H2, H3, H4, H5, H6 and H7": "1 C at 1.09 Å", "O1 and O3": "2 C at 1.33 to 1.46 Å (119° apart)", "O2 and O4": "1 C at 1.20 to 1.21 Å", "Br": "1 C at 2.03 Å"}, "lowest_mixture_of_other_formulas": [{"formula": "(H3O)Br·2H2O", "space_group": "Cc", "share_of_atoms": 0.611, "formation_energy_eV_per_atom": -0.978, "structure_is_from": "the Materials Project"}, {"formula": "C", "share_of_atoms": 0.306}, {"formula": "CO2", "space_group": "Pa-3", "share_of_atoms": 0.083, "formation_energy_eV_per_atom": -1.384, "structure_is_from": "the Materials Project"}], "energy_above_that_mixture_meV_per_atom": 237}, "measured": ["Measured at 173 K: a = 8.349 Å, b = 5.288 Å, c = 9.007 Å and β = 101.90° (Fiore et al., Polymer Chemistry, 2010; COD 1515925). The relaxed volume is 6.1% smaller. In the measured cell, the relaxed fractional coordinates put every atom but H within 0.12 Å of its measured place, and every H within 0.22 Å. A measured place of H is often rough, above all where it was found with X-rays, which hardly see H and put it too near the atom that it is bonded to.", "Measured: volume 10.81 Å³/atom (173 K, diffraction)."], "notes_on_the_results": {"notes": ["DFT reaches this structure both by itself and after a learned potential has taken the relaxation's first steps. No distortion of lower symmetry was looked for, except any that an order of spins or orbitals brings, so the crystal may be unstable against one.", "Its volume ends 6% smaller than in the measured structure from which it began. The calculation leaves out thermal and zero-point expansion.", "The strongest bonds, judged by their lengths, form separate C₆H₇O₄Br groups, and the shortest contact between those is H–H at 2.24 Å. Between atoms other than H it is C–O at 2.88 Å.", "Another structure of this formula, a measured one (COD 7114917) in space group P-1, made of separate C₆H₇O₄Br molecules whose atoms are bonded differently, lies 7 meV per atom below the crystal. That structure has a formation energy of −0.482 eV per atom and 10.2 Å³ per atom, and is listed with 36 atoms in its primitive cell. On its own mesh of k-points, that structure's gap is 4.5 eV in r²SCAN+rVV10.", "The relaxed crystal is itself among the listed phases, and the Materials Project or the COD lists a sample in its space group.", "No moments survive from a start with parallel spins.", "The band gap is indirect, from the zone-boundary point k = (0.5, 0, 0) to a point near k = (0.06, 0.39, 0.39). The least direct gap lies at the zone-boundary point k = (0, 0, 0.5). Here k is in the reciprocal axes of the conventional cell."]}, "run_times": {"relaxation_and_ground_state": ["The learned potential PET-MAD, first guess at the structure, which DFT may not use (36 atoms): 31 s on 4 vCPUs (AMD EPYC).", "r²SCAN+rVV10 single point, 2 runs (36 atoms, 32 k-points, spin-polarised): 16 to 18 s each on 16 vCPUs (Intel Xeon).", "r²SCAN+rVV10 relaxation, 5 runs (36 atoms): from 8 s (32 k-points, 2 steps) to 52 s (18 k-points, 11 steps) on 16 vCPUs (Intel Xeon), summing to 2.5 min.", "r²SCAN+rVV10 single point with band energies, 2 runs (36 atoms, 32 k-points): 15 s (bands at 46 k-points) and 28 s (bands at 69 k-points) on 16 vCPUs (Intel Xeon).", "Together these used 63 vCPU-minutes."]}}